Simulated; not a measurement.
{"formula": "Bi2Mo3O12", "space_group": "P2_1/c", "property": "the band gap in the modified Becke–Johnson potential, a semilocal stand-in for a hybrid", "method": {"name": "the mBJ potential, starting from the crystal as relaxed in r²SCAN", "program": "VASP 6.6.1", "run_in": "mBJ", "in_general": "Tran and Blaha's potential (2009) is made for gaps. It is self-consistent on the ground state's structure and magnetic order, without spin–orbit coupling. In our tests against measured gaps, it erred by 0.2 eV without bias for 29 common s–p semiconductors, where r²SCAN was 0.55 too low. mBJ averaged 0.7 too low for wide-gap insulators, 0.4 for empty d shells and 1.3 for copper(I). Open d shells can be far off. VASP gives the potential and its levels, and our own scripts find the band edges.", "caveats": ["The authors of mBJ fitted its two parameters to the measured band gaps of 23 solids, and this crystal may have been among them."]}, "structure": {"cell": {"a": 7.709, "b": 11.463, "c": 11.951, "beta": 114.61}, "sites": [["Bi", "4e", 0.09, 0.1294, 0.4181], ["Bi", "4e", 0.2634, 0.6329, 0.7562], ["Mo", "4e", 0.0435, 0.6139, 0.4191], ["Mo", "4e", 0.2601, 0.1321, 0.8006], ["Mo", "4e", 0.4241, 0.6501, 0.1073], ["O", "4e", 0.0444, 0.2087, 0.8007], ["O", "4e", 0.0606, 0.0542, 0.2394], ["O", "4e", 0.1276, 0.2108, 0.0783], ["O", "4e", 0.1345, 0.5493, 0.5777], ["O", "4e", 0.1564, 0.0584, 0.6603], ["O", "4e", 0.2219, 0.6962, 0.1489], ["O", "4e", 0.2319, 0.7043, 0.4328], ["O", "4e", 0.2962, 0.5606, 0.9791], ["O", "4e", 0.3035, 0.0289, 0.9111], ["O", "4e", 0.3754, 0.2069, 0.4284], ["O", "4e", 0.4568, 0.0503, 0.2799], ["O", "4e", 0.4881, 0.185, 0.7973]], "relaxed_in": "r²SCAN", "starting_structure": "a calculated one from the Materials Project"}, "values": {"band_gap_in_mBJ_in_eV": 3.13, "excess_of_the_least_direct_gap_over_the_band_gap_in_mBJ_in_eV": 0.03}, "notes_on_the_results": {"notes": ["Band gap in mBJ, by VASP, on the structure that r²SCAN gave: 3.13 eV, indirect, from a point near k = (0.17, 0, 0.33) to Γ. At their nearest, the two edges' k-points lie 0.29 Å⁻¹ apart. The least direct gap is 3.17 eV, at a point near k = (0.12, 0.06, 0.3). Here k is in the reciprocal axes of the conventional cell.", "The potential's strength c, which follows from the cell's mean of |∇ρ|/ρ, is 1.43. Becke and Johnson's own potential has c = 1.", "Band gap in r²SCAN itself, by our DFT code in the ground state: 2.90 eV, indirect, from a point near k = (0.17, 0, 0.33) to a point near k = (0.03, 0, 0.11)."]}, "run_times": {"this_calculation": ["VASP, mBJ ground state and band-edge search, with its SCF unconverged (68 atoms, 12 k-points): 4.2 h on 16 vCPUs (AMD EPYC).", "VASP, mBJ ground state and band-edge search (68 atoms, 12 k-points): 97 min on 16 vCPUs (AMD EPYC).", "Together these used 93 vCPU-hours."]}}